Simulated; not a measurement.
{"formula": "Tl2VBr2Cl4", "space_group": "C2/m", "property": "band gap and magnetic moments under pressure", "method": {"name": "r²SCAN+U+rVV10 (U = 1 eV on V), from cells of slightly less and more volume with the shape and atoms relaxed, at 0 K", "program": "dft", "known_error": "In our tests of r²SCAN on nine mostly stiff crystals without moments, the gap's dE/d ln V was on average 1.0 eV from the measured one and its dE/dP 7 meV per GPa, though a soft crystal's error per GPa can be many times that, and those tests say nothing of a magnet's slopes."}, "notes": ["The slopes leave out spin–orbit coupling, which can change them.", "The remaining notes are on the crystal's structure and ground state.", "In our tests on five chlorides and bromides, the gap in r²SCAN with a U was up to 1.5 eV too narrow.", "r²SCAN+U+rVV10 can choose the wrong magnetic order, or give one to a crystal that really has none.", "A U can give moments to a compound with one d electron that really has none, as it does the metal SrVO₃, and VO₂, whose ions really pair.", "With a U, an order of the d orbitals can distort a crystal far more than it really does."], "values": {"gap_slope_with_pressure_meV_per_GPa": -88.3, "gap_slope_with_log_volume_eV": 1.98, "least_direct_gap_slope_with_log_volume_eV": 1.28, "log_moment_slope_with_log_volume": 0.02, "hydrostatic_bulk_modulus_GPa": 22.5}, "structure": {"cell": {"a": 9.549, "b": 10.354, "c": 6.787, "beta": 134.57}, "sites": [["Tl", "4g", 0, 0.2477, 0], ["V", "2c", 0, 0, 0.5], ["Br", "4h", 0, 0.243, 0.5], ["Cl", "4i", 0.2025, 0, 0.4296], ["Cl", "4i", 0.2682, 0, 0.9713]], "relaxed_in": "r²SCAN+U+rVV10 (U = 1 eV on V)", "starting_structure": "a calculated one, made by putting other elements into a structure from the Materials Project or the Crystallography Open Database and relaxing it with the learned potential PET-OMat"}, "ground_state": {"method": "r²SCAN+U+rVV10", "program": "dft", "energy_above_hull_meV_per_atom": 25, "band_gap_eV": 0.66, "band_gap_with_spin_orbit_eV": 0.65, "magnetic_order": "antiferromagnetic"}, "notes_on_the_results": {"notes": ["With 2% less and more volume (steps of 0.02 in ln V), and the shape and atoms relaxed, in the same magnetic order, the pressure changes by +0.48 and −0.42 GPa, which is a bulk modulus of 22.5 GPa. Each 1% of volume changes a by 0.31%, b by 0.39% and c by 0.29%, and the angles too.", "The r²SCAN+U+rVV10 gap changes by −40 meV when squeezed and by +39 meV when stretched, so dE/d ln V is 1.98 eV and dE/dP is −88.3 meV per GPa.", "The least direct gap changes by −26 meV when squeezed and by +25 meV when stretched, so its dE/d ln V is 1.28 eV and its dE/dP is −57.0 meV per GPa.", "The integral of the spin density's size, which is 0.16 μB per atom, changes by −0.05% when squeezed and by +0.03% when stretched, so d ln m/d ln V is 0.02.", "The remaining notes are on the crystal's structure and ground state.", "The crystal's relaxation began in space group Fmmm with 9 atoms in the primitive cell, and didn't keep that symmetry."]}, "run_times": {"this_property": ["r²SCAN+U+rVV10 relaxation in a fixed cell, 9 runs (18 atoms, 90 k-points, spin-polarised): from 21 s (1 step) to 59 s (4 steps) on 16 vCPUs, summing to 5.7 min.", "r²SCAN+U+rVV10 single point with band energies, 3 runs (18 atoms, 90 k-points, bands at 41 k-points, spin-polarised): 20 to 41 s each on 16 vCPUs (Intel Xeon), summing to 99 s.", "Together these used 2.0 vCPU-hours."]}}